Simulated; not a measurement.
{"material": "RhBi on α-Ga₂O₃(0001)", "family": "contacts to zinc oxide and gallium oxide", "design": {"semiconductor": "alpha-Ga2O3", "face": "(0001)", "contact": "RhBi"}, "name": "RhBi on α-Ga₂O₃(0001)", "semiconductor": "alpha-Ga2O3", "semiconductor_face": "(0001)", "contact": "RhBi", "contact_structure": "relaxed from COD 9008914", "contact_space_group": "P6_3/mmc", "spin": "none, so any magnetic order is left out", "terminating_element": null, "segregated_element": null, "method": "Periodic cells of alternating semiconductor and contact, each with two interfaces and its own orientation of the contact, which takes the strain. The learned potential PET-MAD chose each cell's endings and arrangement. Our DFT code then relaxed all but the semiconductor's middle in r²SCAN (PAW, 480 eV). A barrier joins r²SCAN's Fermi level to the bulk's HSE06 band edges through the electrostatic potential in that middle, with spin–orbit coupling in the valence edge. It and the interface energy are means of the cell's two interfaces. The interface energy is against the bulk semiconductor and the strained contact, whose strain energy is the learned potential's, at the chemical potentials given, which are in the middle of any range that is left free, and against the pure element for any added atoms. That with no reservoir has each cell at the potentials that favour it least, of those that the two crystals allow. A relaxation has settled once its forces are under 0.12 eV/Å and the next step promises under 0.03 eV, or once they are under 0.35 eV/Å and two steps have gained under 0.03 eV.", "check_against_measurements": {"summary": "This method failed its comparison with measurements on such contacts. Against published electron barriers of 28 contacts on ZnO and β-Ga₂O₃, it was 0.57 eV off (root mean square), and 0.28 eV too low on average. The difference between two contacts was 0.75 eV off, which is worse than the 0.25 eV of predicting none, as it makes barriers vary with the metal far more than measured ones do. Compounds and interface energies are unchecked. That comparison came before the search was made to favour stoichiometric faces, and a rerun of most of its cases was still worse than predicting none. The calculated gaps of ZnO and β-Ga₂O₃ are only 2.50 and 4.19 eV, against a measured 3.35 (as quoted in Allen's thesis, University of Canterbury, 2008) and 4.88 (as quoted by Mock et al., Physical Review B 96, 245205, 2017), so hole barriers are probably too low. So these values are this method's, and aren't known to be a real contact's.", "properties": {}}, "notes": ["with one cell, the barrier is that of the arrangement found, and another search could give a different one", "every interface is clean and at 0 K; the search lets the outer 3 to 4 Å of each crystal mix, which for a reactive metal can take up most or all of the contact, as that may be only 11 Å thick", "the search is short and can miss the lowest arrangement, and the barriers have no image lowering or band bending", "the k-mesh is shifted to leave out the zone's centre, so states at a band's very edge aren't sampled; a negative barrier means that the Fermi level lies in the band, and its size is rough", "VASP supplied the band edges' small steps from the k-mesh to the true extrema, and the spin–orbit shift", "in choosing the cells, any more or less O than a stoichiometric face has was priced at whichever end of the semiconductor's range of chemical potentials favours it least"], "electron_barrier_eV": 1.24, "hole_barrier_eV": 3.38, "hse06_band_gap_eV": 4.62, "interface_energy_J_per_m2": 1.37, "interface_energy_with_no_reservoir_J_per_m2": 1.46, "values_are": "means over the cells", "cells_without_a_result": 0, "barrier_standard_error_eV": 0.27, "barrier_standard_error_is": "from the 0.27 eV by which such a contact's cells usually scatter", "chemical_potentials_against_the_elements_eV": {"Ga": -2.59, "O": -1.72, "Rh": -0.19, "Bi": -0.19}, "cells": [{"contact_face": "(0001)", "contact_strains_percent": [4.5, 4.5], "area_angstrom2": 64.5, "formula": "Bi24Ga60O90Rh20", "electron_barrier_eV": 1.24, "hole_barrier_eV": 3.38, "interface_energy_J_per_m2": 1.37, "depth_of_the_deepest_atom_whose_bonding_differs_from_the_bulks_angstrom": 5.1, "k_mesh": [4, 4, 1], "largest_force_eV_per_angstrom": 0.112, "relaxation_settled": true, "thickest_mixed_layer_angstrom": 0.0, "contact_atoms": 44, "contact_atoms_over_3.6_angstrom_from_the_semiconductors": 34, "structure_from_the_learned_potential": {"lattice_angstrom": [[0.0, 8.633, 0.0], [-7.476, -4.317, 0.0], [3.714, 3.591, 38.869]], "species": ["Bi", "Bi", "Bi", "Bi", "Rh", "Rh", "Rh", "Rh", "Bi", "Bi", "Bi", "Bi", "Ga", "Ga", "O", "O", "O", "O", "O", "O", "O", "O", "O", "Ga", "Ga", "Ga", "Ga", "Ga", "Ga", "Ga", "O", "O", "O", "O", "O", "O", "O", "O", "O", "Ga", "Ga", "Ga", "Ga", "Ga", "Ga", "O", "O", "O", "O", "O", "O", "O", "O", "O", "Ga", "Ga", "Ga", "Ga", "Ga", "Ga", "O", "O", "O", "O", "O", "O", "O", "O", "O", "Ga", "Ga", "Ga", "Ga", "Ga", "Ga", "O", "O", "O", "O", "O", "O", "O", "O", "O", "Ga", "Ga", "Ga", "Ga", "Ga", "Ga", "O", "O", "O", "O", "O", "O", "O", "O", "O", "Ga", "Ga", "Ga", "Ga", "Ga", "Ga", "O", "O", "O", "O", "O", "O", "O", "O", "O", "Ga", "Ga", "Ga", "Ga", "Ga", "Ga", "O", "O", "O", "O", "O", "O", "O", "O", "O", "Ga", "Ga", "Ga", "Ga", "Ga", "Ga", "O", "O", "O", "O", "O", "O", "O", "O", "O", "Ga", "Ga", "Ga", "Ga", "Ga", "Ga", "Ga", "O", "O", "O", "O", "O", "O", "O", "O", "O", "Ga", "Ga", "Bi", "Bi", "Bi", "Bi", "Rh", "Rh", "Rh", "Rh", "Bi", "Bi", "Bi", "Bi", "Rh", "Rh", "Rh", "Rh", "Bi", "Bi", "Bi", "Bi", "Rh", "Rh", "Rh", "Rh", "Bi", "Bi", "Bi", "Bi", "Rh", "Rh", "Rh", "Rh"], "cartesian_positions_angstrom": [[-2.47, 4.32, -16.533], [-6.243, 2.232, -16.367], [-2.386, 0.004, -16.362], [-6.253, -2.219, -16.358], [-0.048, 4.34, -15.102], [-3.671, 2.213, -15.121], [-3.707, 6.414, -15.1], [-7.464, 4.319, -14.529], [-4.964, 0.012, -14.168], [-1.358, 6.32, -13.758], [-4.773, 4.287, -13.765], [-1.304, 2.354, -13.76], [-7.468, -4.312, -11.975], [-4.974, 0.003, -11.546], [-1.613, 5.848, -11.373], [-4.247, 4.303, -11.369], [-1.598, 2.819, -11.352], [-1.705, -0.062, -11.234], [-6.675, -2.794, -11.231], [-6.554, 2.872, -11.23], [-4.032, -1.484, -11.161], [-4.161, 1.564, -11.161], [-6.731, -0.075, -11.159], [-2.494, 4.333, -10.722], [-5.022, -2.87, -10.362], [-7.441, 1.472, -10.364], [-2.468, 1.407, -10.362], [-2.448, -1.388, -10.035], [-7.45, -1.487, -10.026], [-5.033, 2.885, -10.027], [-3.29, 5.648, -9.206], [-0.894, 4.362, -9.162], [-3.241, 2.926, -9.171], [-0.773, 7.051, -8.982], [-5.709, 4.438, -8.975], [-3.228, 0.13, -8.961], [-0.974, 1.466, -8.976], [-5.962, 1.452, -8.96], [-5.734, -1.584, -8.957], [-7.474, 4.313, -8.19], [-4.977, 0.0, -8.153], [-2.486, 4.316, -8.012], [-7.444, 1.488, -7.551], [-2.456, 1.386, -7.546], [-5.057, -2.879, -7.534], [-4.216, -1.334, -6.764], [-4.009, 4.354, -6.734], [-6.512, 0.003, -6.76], [-1.702, 5.615, -6.732], [-6.701, 3.031, -6.734], [-4.21, 1.325, -6.761], [-1.496, -0.028, -6.732], [-1.762, 2.985, -6.73], [-6.757, -3.004, -6.727], [-0.007, 2.886, -5.902], [-2.49, -1.447, -5.905], [-4.976, 2.88, -5.906], [-4.983, 0.001, -5.31], [-7.477, -4.317, -5.306], [-2.493, 4.317, -5.246], [-3.249, -0.127, -4.505], [-0.762, 1.572, -4.492], [-3.475, 2.875, -4.493], [-5.734, 4.19, -4.495], [-3.249, 5.89, -4.493], [-5.959, -1.439, -4.506], [-0.752, 4.186, -4.492], [-5.743, 1.566, -4.506], [-0.979, 7.187, -4.493], [-2.492, 1.439, -3.657], [-4.984, -2.878, -3.657], [0.0, 5.755, -3.657], [0.0, 2.878, -3.064], [-2.492, -1.439, -3.064], [-4.984, 2.878, -3.064], [-6.72, 0.128, -2.24], [-1.736, 2.75, -2.24], [-6.498, -2.878, -2.24], [-1.736, 0.128, -2.24], [-4.228, -1.567, -2.24], [-1.513, 5.755, -2.24], [-4.228, 4.445, -2.24], [-6.72, 2.75, -2.24], [-4.005, 1.439, -2.24], [-4.984, 0.0, -1.417], [-7.476, -4.316, -1.417], [-2.492, 4.316, -1.417], [-2.492, 1.439, -0.823], [-4.984, 5.755, -0.823], [-7.476, 1.439, -0.823], [-0.757, 1.311, 0.0], [-5.741, -1.311, 0.0], [-0.979, 4.316, 0.0], [-3.249, 5.627, 0.0], [-0.757, 7.322, 0.0], [-3.471, 0.0, 0.0], [-5.741, 1.311, 0.0], [-3.249, 3.006, 0.0], [-5.963, 4.316, 0.0], [0.0, 2.878, 0.823], [-2.492, -1.439, 0.823], [-4.984, 2.878, 0.823], [-4.984, 0.0, 1.417], [-7.476, -4.316, 1.417], [-2.492, 4.316, 1.417], [-4.228, 1.567, 2.24], [-6.72, -0.128, 2.24], [-4.005, -1.439, 2.24], [-6.72, -2.75, 2.24], [-1.736, -0.128, 2.24], [-6.498, 2.878, 2.24], [-1.736, 5.884, 2.24], [-4.228, 4.188, 2.24], [-1.513, 2.878, 2.24], [-2.492, 1.439, 3.064], [-4.984, -2.878, 3.064], [0.0, 5.755, 3.064], [0.0, 2.878, 3.657], [-2.492, -1.439, 3.657], [-4.984, 2.878, 3.657], [-5.719, -1.548, 4.496], [-3.26, 0.116, 4.511], [-5.976, 1.462, 4.487], [-0.77, 7.04, 4.486], [-5.769, 4.455, 4.498], [-0.958, 1.436, 4.513], [-3.254, 2.77, 4.512], [-0.727, 4.446, 4.485], [-3.465, 5.727, 4.496], [-5.011, 0.051, 5.309], [-7.508, -4.37, 5.303], [-2.429, 4.318, 5.304], [-2.493, 1.442, 5.909], [-4.984, -2.874, 5.791], [0.001, 5.756, 5.948], [-1.502, -0.006, 6.714], [-1.734, 3.024, 6.716], [-4.241, 1.313, 6.717], [-6.498, -0.026, 6.736], [-6.698, 3.024, 6.736], [-1.76, 5.641, 6.734], [-4.226, -1.471, 6.92], [-6.56, -2.912, 6.945], [-4.163, 4.411, 6.941], [-0.025, 2.934, 7.791], [-2.439, 7.191, 7.784], [-5.02, 2.833, 7.789], [-5.001, 0.041, 8.122], [-0.03, 8.602, 8.123], [-2.454, 4.316, 8.124], [-4.993, 5.752, 8.505], [-0.739, 1.517, 8.918], [-3.438, 2.928, 8.921], [-3.307, -0.116, 8.918], [-5.766, 1.509, 8.99], [-0.919, 7.205, 8.988], [-0.801, 4.242, 8.993], [-5.877, -1.361, 9.121], [-3.233, 5.779, 9.117], [-5.856, 4.224, 9.128], [-2.495, 1.443, 9.311], [-0.002, 5.759, 9.736], [-2.687, 5.792, 11.532], [-6.151, -0.901, 11.534], [-6.1, 3.751, 11.532], [-2.488, 1.435, 11.935], [-7.474, 1.44, 12.292], [-3.782, -0.766, 12.889], [-3.749, 3.665, 12.867], [-7.405, -2.895, 12.866], [-1.201, 7.836, 14.13], [-1.195, 3.665, 14.125], [-5.056, 1.438, 14.135], [-4.976, 5.751, 14.298], [-7.468, 1.433, 15.464], [-3.722, 3.57, 15.574], [-7.487, -2.886, 15.574], [-3.72, -0.717, 15.612], [-6.232, 3.591, 16.933], [-2.488, 5.747, 16.937], [-6.231, -0.722, 16.936], [-2.489, 1.435, 16.919], [-7.485, 1.433, 18.261], [-3.742, 3.593, 18.319], [-7.49, -2.874, 18.32], [-3.742, -0.718, 18.379], [-4.983, 1.432, 19.701], [-1.248, 3.592, 19.718], [-4.984, 5.754, 19.706], [-1.249, 7.914, 19.702], [-7.483, 1.425, 21.024], [-3.717, 3.59, 21.062], [-7.48, -2.863, 21.063], [-3.735, -0.722, 21.177]]}, "structure_relaxed_in_r2scan": {"lattice_angstrom": [[0.0, 8.633, 0.0], [-7.476, -4.317, 0.0], [3.744, 3.63, 38.897]], "species": ["Bi", "Bi", "Bi", "Bi", "Rh", "Rh", "Rh", "Rh", "Bi", "Bi", "Bi", "Bi", "Ga", "Ga", "O", "O", "O", "O", "O", "O", "O", "O", "O", "Ga", "Ga", "Ga", "Ga", "Ga", "Ga", "Ga", "O", "O", "O", "O", "O", "O", "O", "O", "O", "Ga", "Ga", "Ga", "Ga", "Ga", "Ga", "O", "O", "O", "O", "O", "O", "O", "O", "O", "Ga", "Ga", "Ga", "Ga", "Ga", "Ga", "O", "O", "O", "O", "O", "O", "O", "O", "O", "Ga", "Ga", "Ga", "Ga", "Ga", "Ga", "O", "O", "O", "O", "O", "O", "O", "O", "O", "Ga", "Ga", "Ga", "Ga", "Ga", "Ga", "O", "O", "O", "O", "O", "O", "O", "O", "O", "Ga", "Ga", "Ga", "Ga", "Ga", "Ga", "O", "O", "O", "O", "O", "O", "O", "O", "O", "Ga", "Ga", "Ga", "Ga", "Ga", "Ga", "O", "O", "O", "O", "O", "O", "O", "O", "O", "Ga", "Ga", "Ga", "Ga", "Ga", "Ga", "O", "O", "O", "O", "O", "O", "O", "O", "O", "Ga", "Ga", "Ga", "Ga", "Ga", "Ga", "Ga", "O", "O", "O", "O", "O", "O", "O", "O", "O", "Ga", "Ga", "Bi", "Bi", "Bi", "Bi", "Rh", "Rh", "Rh", "Rh", "Bi", "Bi", "Bi", "Bi", "Rh", "Rh", "Rh", "Rh", "Bi", "Bi", "Bi", "Bi", "Rh", "Rh", "Rh", "Rh", "Bi", "Bi", "Bi", "Bi", "Rh", "Rh", "Rh", "Rh"], "cartesian_positions_angstrom": [[-2.466, 4.332, -16.538], [-6.223, 2.23, -16.441], [-2.408, 0.023, -16.436], [-6.245, -2.2, -16.426], [-0.06, 4.349, -15.117], [-3.671, 2.204, -15.137], [-3.707, 6.4, -15.114], [-7.456, 4.325, -14.537], [-4.968, 0.003, -14.189], [-1.339, 6.365, -13.824], [-4.803, 4.274, -13.81], [-1.289, 2.326, -13.81], [-7.469, -4.312, -11.951], [-4.976, 0.006, -11.596], [-1.621, 5.86, -11.316], [-4.249, 4.293, -11.31], [-1.588, 2.826, -11.288], [-1.702, -0.055, -11.208], [-6.679, -2.797, -11.205], [-6.556, 2.878, -11.203], [-4.043, -1.473, -11.117], [-4.167, 1.554, -11.114], [-6.721, -0.069, -11.112], [-2.494, 4.34, -10.74], [-5.024, -2.864, -10.347], [-7.438, 1.475, -10.348], [-2.473, 1.408, -10.343], [-2.453, -1.395, -10.024], [-7.456, -1.476, -10.011], [-5.024, 2.886, -10.011], [-3.314, 5.66, -9.138], [-0.871, 4.379, -9.089], [-3.245, 2.897, -9.09], [-0.778, 7.058, -8.957], [-5.711, 4.433, -8.95], [-3.221, 0.123, -8.933], [-0.969, 1.469, -8.952], [-5.962, 1.462, -8.931], [-5.744, -1.586, -8.928], [-7.474, 4.315, -8.187], [-4.977, 0.002, -8.161], [-2.486, 4.316, -8.003], [-7.453, 1.475, -7.557], [-2.462, 1.4, -7.553], [-5.039, -2.882, -7.542], [-4.22, -1.334, -6.742], [-4.01, 4.349, -6.707], [-6.512, 0.002, -6.737], [-1.703, 5.616, -6.703], [-6.715, 3.022, -6.712], [-4.208, 1.322, -6.735], [-1.5, -0.016, -6.71], [-1.762, 2.987, -6.7], [-6.74, -3.01, -6.706], [-0.003, 2.88, -5.904], [-2.491, -1.442, -5.908], [-4.983, 2.878, -5.908], [-4.984, 0.001, -5.318], [-7.478, -4.317, -5.311], [-2.492, 4.317, -5.249], [-3.253, -0.128, -4.487], [-0.757, 1.57, -4.474], [-3.477, 2.878, -4.474], [-5.738, 4.188, -4.477], [-3.245, 5.888, -4.472], [-5.96, -1.436, -4.487], [-0.754, 4.184, -4.473], [-5.739, 1.564, -4.486], [-0.981, 7.191, -4.476], [-2.492, 1.439, -3.657], [-4.984, -2.878, -3.657], [0.0, 5.755, -3.657], [0.0, 2.878, -3.064], [-2.492, -1.439, -3.064], [-4.984, 2.878, -3.064], [-6.72, 0.128, -2.24], [-1.736, 2.75, -2.24], [-6.498, -2.878, -2.24], [-1.736, 0.128, -2.24], [-4.228, -1.567, -2.24], [-1.513, 5.755, -2.24], [-4.228, 4.445, -2.24], [-6.72, 2.75, -2.24], [-4.005, 1.439, -2.24], [-4.984, 0.0, -1.417], [-7.476, -4.316, -1.417], [-2.492, 4.316, -1.417], [-2.492, 1.439, -0.823], [-4.984, 5.755, -0.823], [-7.476, 1.439, -0.823], [-0.757, 1.311, 0.0], [-5.741, -1.311, 0.0], [-0.979, 4.316, 0.0], [-3.249, 5.627, 0.0], [-0.757, 7.322, 0.0], [-3.471, 0.0, 0.0], [-5.741, 1.311, 0.0], [-3.249, 3.006, 0.0], [-5.963, 4.316, 0.0], [0.0, 2.878, 0.823], [-2.492, -1.439, 0.823], [-4.984, 2.878, 0.823], [-4.984, 0.0, 1.417], [-7.476, -4.316, 1.417], [-2.492, 4.316, 1.417], [-4.228, 1.567, 2.24], [-6.72, -0.128, 2.24], [-4.005, -1.439, 2.24], [-6.72, -2.75, 2.24], [-1.736, -0.128, 2.24], [-6.498, 2.878, 2.24], [-1.736, 5.884, 2.24], [-4.228, 4.188, 2.24], [-1.513, 2.878, 2.24], [-2.492, 1.439, 3.064], [-4.984, -2.878, 3.064], [0.0, 5.755, 3.064], [0.0, 2.878, 3.657], [-2.492, -1.439, 3.657], [-4.984, 2.878, 3.657], [-5.719, -1.549, 4.472], [-3.263, 0.118, 4.49], [-5.975, 1.452, 4.468], [-0.763, 7.048, 4.466], [-5.768, 4.455, 4.474], [-0.96, 1.432, 4.493], [-3.251, 2.77, 4.491], [-0.738, 4.448, 4.467], [-3.467, 5.727, 4.472], [-5.009, 0.041, 5.312], [-7.502, -4.362, 5.309], [-2.441, 4.318, 5.309], [-2.493, 1.44, 5.914], [-4.984, -2.876, 5.784], [0.0, 5.756, 5.944], [-1.504, -0.017, 6.689], [-1.723, 3.024, 6.689], [-4.25, 1.316, 6.689], [-6.502, -0.026, 6.717], [-6.696, 3.019, 6.715], [-1.759, 5.643, 6.714], [-4.227, -1.456, 6.864], [-6.58, -2.929, 6.883], [-4.14, 4.397, 6.876], [-0.02, 2.924, 7.779], [-2.446, 7.189, 7.774], [-5.015, 2.839, 7.779], [-4.997, 0.041, 8.107], [-0.032, 8.601, 8.11], [-2.453, 4.308, 8.107], [-4.992, 5.751, 8.516], [-0.748, 1.513, 8.878], [-3.43, 2.915, 8.879], [-3.302, -0.109, 8.875], [-5.77, 1.505, 8.966], [-0.915, 7.2, 8.966], [-0.799, 4.244, 8.968], [-5.885, -1.366, 9.072], [-3.231, 5.783, 9.066], [-5.846, 4.216, 9.076], [-2.494, 1.44, 9.359], [-0.002, 5.756, 9.714], [-2.665, 5.796, 11.574], [-6.177, -0.884, 11.576], [-6.126, 3.706, 11.586], [-2.497, 1.434, 11.953], [-7.487, 1.43, 12.301], [-3.794, -0.766, 12.901], [-3.759, 3.67, 12.88], [-7.404, -2.91, 12.879], [-1.241, 7.836, 14.2], [-1.219, 3.635, 14.192], [-5.054, 1.414, 14.203], [-4.996, 5.735, 14.303], [-7.491, 1.415, 15.508], [-3.763, 3.53, 15.591], [-7.517, -2.918, 15.591], [-3.761, -0.778, 15.648], [-6.244, 3.584, 16.952], [-2.498, 5.731, 16.953], [-6.243, -0.73, 16.954], [-2.501, 1.426, 16.919], [-7.489, 1.434, 18.284], [-3.761, 3.624, 18.331], [-7.462, -2.866, 18.332], [-3.718, -0.687, 18.378], [-4.957, 1.477, 19.707], [-1.221, 3.637, 19.744], [-4.957, 5.797, 19.711], [-1.226, 7.966, 19.709], [-7.434, 1.526, 21.012], [-3.673, 3.658, 21.07], [-7.425, -2.787, 21.072], [-3.706, -0.666, 21.152]]}}], "notes_on_the_results": {"notes": ["the search could add or remove atoms at the chemical potentials given, as if from a reservoir, and the interface energy includes what that gained; had the two crystals been their only source, with pure elements left over, the same cells would give 1.46 J/m², or less if those elements reacted in turn"]}, "run_times": ["structure search with the learned potential PET-MAD (194 atoms): 893 s on 16 vCPUs (AMD EPYC).", "r²SCAN relaxation in our DFT code (194 atoms): 470 s on 16 vCPUs (Intel Xeon).", "r²SCAN single point in our DFT code (194 atoms): 2,140 s on 16 vCPUs (Intel Xeon)."]}